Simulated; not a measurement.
{"formula": "Y2Co2NiB6", "space_group": "Cmmm", "property": "optical response and colour of a metal", "method": {"name": "r²SCAN", "program": "dft", "known_error": "In our tests on 21 metals, its reflectance near 633 nm missed the measured one by 4 percentage points in the median, but by 19 to 28 in copper, TiN and AuAl₂, and in an earlier test by 38 in VN."}, "notes": ["The spectrum is that of independent particles, without local fields or spin–orbit coupling. The free electrons' damping isn't calculated, but taken as 0.1 eV. The transitions between bands are smeared by 0.1 eV, and their lifetimes, which would smooth peaks and dips, are left out.", "A reflectance is a flat surface's at normal incidence, and the colour is that of its mirror reflection in daylight. They and ε are means over polarisations. The film is free-standing and has that mean ε, and the sunlight is AM1.5G. The sphere is far smaller than the wavelength, and a value for a range is a mean over photon energy.", "The lowest plasmon is taken as the first energy at which ε₁ rises through zero with an ε₂ under 2, or under 5 if that zero is sharp. The strongest peak of energy loss can lie far higher. Over 8 eV ε₁ often grazes zero, so the plasmon can be many eV wide, and another zero could have counted. Its energy hasn't been tested against measurement.", "The remaining notes are on the crystal's structure and ground state.", "r²SCAN puts the magnetic metals Cr, Fe and Co too low in energy beside many of their compounds, so one that has been made can seem unstable, most of all where that element is among its competing phases."], "structure": {"cell": {"a": 7.673, "b": 8.591, "c": 3.462}, "sites": [["Y", "4i", 0, 0.2218, 0], ["Co", "4g", 0.2779, 0, 0], ["Ni", "2c", 0.5, 0, 0.5], ["B", "4h", 0.113, 0, 0.5], ["B", "8q", 0.2327, 0.353, 0.5]], "relaxed_in": "r²SCAN", "starting_structure": "a calculated one, made by putting other elements into a structure from the Materials Project or the Crystallography Open Database and relaxing it with the learned potential PET-OMat"}, "values": {"unscreened_plasma_energy_of_free_electrons_eV": 3.21, "least_unscreened_plasma_energy_over_polarisations_eV": 2.81, "polarisation_of_plasmon_and_onset": "along c", "lowest_plasmon_eV": 18.58, "interband_onset_eV": null, "reflectance_percent": {"450 nm": 50, "550 nm": 54, "633 nm": 58, "650 nm": 58}, "permittivity_at_633_nm": {"ε1": -3.5, "ε2": 21}, "interband_ε2": {"0.5 eV": 33, "0.75 eV": 41, "1 eV": 36, "1.25 eV": 37, "1.5 eV": 34, "2 eV": 20, "3 eV": 11, "5 eV": 6.2}, "plasmonic_quality_−ε1/ε2_at_633_nm": 0.17, "colour_CIELAB": {"L*": 79, "a*": 3, "b*": 5, "C*": 5}, "sunlight_absorbed_by_an_opaque_piece_percent": 43, "daylight_through_a_10_nm_film_percent": 26, "width_of_hyperbolic_range_eV": 0.0, "absorption_of_a_small_sphere_in_water_um2_per_um3": {"400 to 700 nm": 18, "700 to 1350 nm": 4.2}, "mean_interband_ε2_from_800_to_2500_nm": 37}, "ground_state": {"method": "r²SCAN", "program": "dft", "energy_above_hull_meV_per_atom": 25, "magnetic_order": "none"}, "notes_on_the_results": {"notes": ["The free electrons' plasma energy is 3.21 eV (2.8 along a, 3.1 along b and 3.6 along c). The plasmon is given for light polarised along c, where the crystal conducts best. That polarisation's ε₁ first rises through zero at 0.68 eV, but with an ε₂ of 36 that is too damped to count as a plasmon. The lowest zero that is sharp, or has little loss, is the plasmon at 18.58 eV.", "Up to 8 eV, the mean ε₂ of the transitions between bands has a local peak of 41 at 0.8 eV. For light polarised along c, the ε₂ of the transitions between bands is already over 1 at 0.3 eV, the lowest energy that is looked at, so no onset is given. A clear window, in which it stays under 1 just above the plasmon, is looked for only where the plasmon lies under 5 eV.", "At 633 nm, depending on the polarisation, it reflects 58% along a, 59% along b and 56% along c, a contrast of 3 points.", "The absorption of a small sphere of it in water has no strong, clear peak between 0.5 and 5 eV, but rises to 51 μm² per μm³ by 5 eV. The sphere's plasmon needs ε₁ near −3.5 and a small ε₂.", "From 3.47 eV to 4.45 eV, ε₁ is negative for one polarisation and positive for another, and that is the widest of several such stretches. But to count as hyperbolic it has to be larger in size than ε₂ in both, and no such range is 0.05 eV wide. Within that stretch it comes nearest at 4.32 eV, where ε is 0.18 + 6.2i along a, −0.94 + 6.5i along b and 0.90 + 6.4i along c."]}, "run_times": {"this_property": ["r²SCAN single point with independent-particle optics (11 atoms, 504 k-points, 252-point k-mesh for the optics, 111 bands, k·p interpolation between the k-points): 76 s on 4 vCPUs (AMD EPYC)."]}}